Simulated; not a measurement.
{"formula": "GeS2", "space_group": "I-42d", "property": "piezoelectric response", "method": {"name": "r²SCAN, from the Berry phases and stresses of strained cells, the Born charges and the vibrations at Γ, at 0 K", "program": "dft", "known_error": "In our tests of r²SCAN on three crystals like wurtzite, d₃₃ was 2 to 20% from the measured one, and a soft crystal's coefficients, or those whose electrons' and atoms' parts largely cancel, can be much further off."}, "notes": ["The coefficients are the independent ones of one domain, in Voigt's notation, with x along a and y in the plane of a and b. e is for a held strain, and d for a free crystal.", "The remaining notes are on the crystal's structure and ground state.", "The measured crystal that matches it was made under high pressure, and may be only metastable at normal pressure.", "A real form can lie above another if it is made at high pressure or temperature. DFT can also misrank two forms, as r²SCAN puts rutile above anatase, and hcp Co above bcc.", "The gap in r²SCAN is typically 20 to 30% too narrow, by our tests."], "caution": "Some of these results are doubtful; see the notes after them.", "structure": {"cell": {"a": 5.676, "c": 9.021}, "sites": [["Ge", "4a", 0, 0, 0], ["S", "8d", 0.2282, 0.25, 0.125]], "relaxed_in": "r²SCAN", "starting_structure": "a measured one from the Crystallography Open Database"}, "values": {"largest_longitudinal_e_C_per_m2": 0.06, "largest_longitudinal_d_pC_per_N": 2.3, "largest_shear_d_pC_per_N": 12.3, "size_of_hydrostatic_d_pC_per_N": 0.0, "largest_longitudinal_g_mV_m_per_N": 32.2, "largest_thickness_coupling_k2_percent": 0.1, "largest_shear_thickness_coupling_k2_percent": 0.6, "largest_clamped_film_e31f_C_per_m2": 0.16, "largest_harvesting_figure_GPa": 0.3, "e_C_per_m2": {"e14": 0.0, "e36": 0.15}, "d_pC_per_N": {"d14": -0.1, "d36": 12.2}, "elastic_constants_GPa": {"C11": 45.5, "C12": -0.7, "C13": 24.7, "C33": 44.7, "C44": 28.1, "C66": 12.5}}, "ground_state": {"method": "r²SCAN", "program": "dft", "energy_above_hull_meV_per_atom": 7, "magnetic_order": "none"}, "notes_on_the_results": {"notes": ["The longitudinal e is largest in size along (x, y, z) = (0.58, 0.58, 0.58), at +0.06 C/m². Of that, −0.40 comes from the electrons with the atoms held, and +0.46 from the atoms' shifts, which follow the vibration at 372 cm⁻¹ (63% S and 37% Ge, by kinetic energy).", "A plate's most nearly longitudinal thickness vibration has a coupling k² of up to 0.1%, with the plate's normal along (x, y, z) = (0.55, 0.55, 0.64). Along it, the static permittivity with the cell held is 8.1, and the stiffness against stretching is 59 GPa. A shear thickness vibration's k² is up to 0.6%, with the normal along (x, y, z) = (0.51, 0.51, 0.69).", "In a film that its substrate holds in the plane, the transverse coefficient e₃₁,f, which is the charge on its faces for a stretch in the plane, is up to 0.16 C/m² in size, with the film's normal along (x, y, z) = (0.25, 0.25, 0.94). The harvesting figure e₃₁,f²/ε is up to 0.3 GPa, with the normal along (x, y, z) = (0.26, 0.26, 0.93), where the film's relative permittivity is 8.8.", "In size, the largest longitudinal d is 2.3 pC/N, along (x, y, z) = (0.58, 0.58, 0.58). The largest voltage coefficient g of a plate with electrodes on its faces, which is d over the free crystal's permittivity, both along its normal, is 32.2 mV m/N, along (x, y, z) = (0.59, 0.59, 0.55). The largest shear coefficient of any cut is 12.3 pC/N in size, with the field along c, and the shear in the plane normal to the field. The crystal isn't polar, so an equal pressure on all sides gives no polarisation.", "The electrons' and the atoms' parts largely cancel, so e and the figures that follow from it are rough.", "The remaining notes are on the crystal's structure and ground state.", "Its volume ends 6% larger than in the measured structure from which it began, which is beyond the usual error.", "The crystal lies 7 meV per atom above another structure of this formula, a measured one (COD 2106673) in space group P2_1/c, whose strongest bonds, judged by their lengths, form layers."]}, "run_times": {"this_property": ["r²SCAN DFPT Γ-point phonons, permittivity and Born charges with their ground state (6 atoms, 75 k-points, 144-point k-mesh for the field's response in a reduced basis): 3.2 min on 4 vCPUs (AMD EPYC).", "r²SCAN single point with Berry-phase polarisation, 5 runs (6 atoms, 5×5×5 k-mesh): 8 to 17 s each on 4 vCPUs (AMD EPYC), summing to 63 s.", "Together these used 17 vCPU-minutes."]}}